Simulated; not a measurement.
{"formula": "Ca3IrSi3", "space_group": "Cmcm", "property": "electric field gradients and quadrupole couplings", "method": {"name": "r²SCAN", "program": "dft", "known_error": "These runs use's own PAW data, which differ from the ground state's."}, "notes": ["The gradients are for atoms at rest. Vzz is the tensor's principal value of largest size. A coupling is the size of eQVzz/h, for the isotope's tabulated quadrupole moment Q (Stone, IAEA, INDC(NDS)-0833, 2021). A site's number counts its element's sites in the structure's order.", "Spin–orbit coupling is left out, which can move the gradients at and beside Ir. In our tests it moved some heavy elements' by next to nothing, and Bi's in Bi₂Se₃ by over half."], "caution": "Some of these results are doubtful; see the notes after them.", "values": {"sites": {"Ca1": {"Vzz_1e21_V_per_m2": -1.7, "asymmetry": 0.23, "isotope": "43Ca", "quadrupole_coupling_size_MHz": 1.68, "highest_NQR_line_MHz": 0.358}, "Ca2": {"Vzz_1e21_V_per_m2": -1.57, "asymmetry": 0.13, "isotope": "43Ca", "quadrupole_coupling_size_MHz": 1.55, "highest_NQR_line_MHz": 0.331}, "Ir": {"Vzz_1e21_V_per_m2": 25.7, "asymmetry": 0.54, "Vzz_axis": "at 89° to its shortest bond (to Si)", "isotope": "191Ir", "quadrupole_coupling_size_MHz": 508, "highest_NQR_line_MHz": 266}, "Si1": {"Vzz_1e21_V_per_m2": -4.46, "asymmetry": 0.57}, "Si2": {"Vzz_1e21_V_per_m2": -4.01, "asymmetry": 0.83}}}, "structure": {"cell": {"a": 4.17, "b": 10.66, "c": 13.111}, "sites": [["Ca", "4c", 0, 0.0161, 0.25], ["Ca", "8f", 0, 0.2723, 0.6027], ["Ir", "4a", 0, 0, 0], ["Si", "4c", 0, 0.3134, 0.25], ["Si", "8f", 0, 0.44, 0.0876]], "relaxed_in": "r²SCAN", "starting_structure": "a calculated one from the Alexandria database"}, "ground_state": {"method": "r²SCAN", "program": "dft", "energy_above_hull_meV_per_atom": 50, "magnetic_order": "none"}, "notes_on_the_results": {"notes": ["By Löwdin's projections in the DFT code, Ir's d orbitals hold 8.12 electrons, and dxy + dx²−y² − (dxz + dyz)/2 − dz² is −0.26, with z along the axis of Vzz. These counts move charge from anions to cations, so they compare only between sites with like neighbours, and to about 0.03 electron. A positive imbalance makes Vzz more positive, but uneven p orbitals, which aren't counted, often outweigh it.", "The gradient at Ir is less sure than the known error says.", "At Ca1, Ca2, Si1 and Si2, a coarser mesh of k-points may change the gradient by up to a quarter, or by 0.04 × 10²¹ V/m² where it is small.", "Where the asymmetry is near 1, Vzz's sign and axis say little."]}, "run_times": {"this_property": ["r²SCAN single point with electric field gradients (14 atoms, 648 k-points): 87 s on 4 vCPUs (Intel Xeon).", "r²SCAN single point with electric field gradients on a coarser k-mesh as a check (14 atoms, 324 k-points): 40 s on 4 vCPUs (Intel Xeon).", "r²SCAN single point (14 atoms, 324 k-points): 11 s on 16 vCPUs (AMD EPYC).", "Together these used 11 vCPU-minutes."]}}